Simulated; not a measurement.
{"material": "amorphous SiO₂/largely crystalline HfO₂ with an oxide layer of 50% Ce and 50% Yb, at 3.6×10¹⁴ cations/cm²", "family": "thinner and thicker dipole layers between amorphous silica and largely crystalline hafnia", "design": {"dopant": "Ce", "codopant": "Yb", "share": 50, "cations": 4}, "added_cations_1e14_per_cm2": {"Ce": 1.81, "Yb": 1.81}, "method": "Learned potentials made this structure. NEP89 quenched the two films, and PET-MAD relaxed them, and then, with every mass set to 25 u, melted the middle of the stack at 5000 K, held it at 3200 K for 4.5 ps, cooled it to 1400 K in 9 ps and then to 100 K, and relaxed it. r²SCAN in VASP at 420 eV (PAW, Γ point, dipole correction) then relaxed it for up to 12 steps, towards 0.12 eV/Å. Atoms tagged 0 stayed where the potentials put them, and those tagged 2 moved as one body. A threshold shift is the vacuum step of a blank, which is the same stack with a layer of HfO₂, less this stack's. The learned potential is poor for open 4f shells, so it melted Lu in place of Yb, and only the DFT relaxation tells the two apart. There Yb is trivalent, with its 4f electrons held in the core, so their levels are left out of the gap. Our DFT code has no PAW file of Eu, Gd or Yb with 4f in the core, so VASP calculated these cells. The undoped ones are our DFT code's. The blank's layer has as many cations as this one. What HSE06 adds to the blank is taken from a blank with eight. No cell was tested for whether bonds still join the silica to the hafnia.", "check_against_measurements": "At this dose the method failed its check. With La, Al and Y, mean shifts from the blank were 0.165 V off, where predicting no shift gives 0.166, though the three came out in the measured order. From the stack with no layer, which wasn't the check's zero, they were 0.05 V off. The measured values were interpolated or scaled from other doses, and the other elements and quantities are unchecked at this one. No measured shift was compared for Ce. No measured shift was compared for Yb.", "limits": "There is no silicon channel, gate metal or fixed charge, and the layer was put at the interface by hand. The potentials have no explicit long-range electrostatics. PET-MAD's energies favour large dipoles more than r²SCAN's do, so it probably exaggerates differences between layers. The slab's free faces can set its gap. The melt's height is fixed by an assumed volume for each oxide, which the added thickness mostly repeats.", "note": "This is one small glass. Its step scatters from glass to glass by 0.6 to 1.2 V, depending on the layer, so only the mean of many is a prediction. A state's shares are of its weight inside VASP's PAW spheres, and another division would give other shares.", "zero_of_the_shifts": "The blank only adds HfO₂ to HfO₂, which should shift nothing, yet its vacuum step lies 0.21 ± 0.05 V from that of the stack with no layer, for an unknown cause. So the zero of these shifts is unsure by about that much, and those from the blank were mostly more negative than the measured ones.", "threshold_shift_of_all_cells_V": {"mean": -0.228, "standard_error": 0.074, "cells": 122, "mean_from_the_stack_with_no_layer": -0.015}, "r2SCAN": {"vacuum_step_hafnia_less_silica_eV": -1.011, "slab_gap_eV": 1.521, "highest_filled_state_shares": {"O": 0.9, "Si": 0.0, "Hf": 0.06, "Ce": 0.02, "Yb": 0.02}, "lowest_empty_state_shares": {"O": 0.01, "Si": 0.0, "Hf": 0.0, "Ce": 0.99, "Yb": 0.0}, "threshold_shift_V": -0.161, "largest_force_left_eV_per_angstrom": 0.216, "dopants": {"Ce": {"effective_coordination_number": 5.43, "oxygen_bond_angstrom": 2.249, "share_of_its_oxygens_on_Si": 0.42, "share_of_its_oxygens_on_Hf": 0.5}, "Yb": {"effective_coordination_number": 5.21, "oxygen_bond_angstrom": 2.229, "share_of_its_oxygens_on_Si": 0.6, "share_of_its_oxygens_on_Hf": 0.5}}, "Si_O_Si_bridges": 44, "oxygens_on_one_Si": 8, "O_O_bonds": 0}, "structure_from_the_learned_potentials": {"cell_angstrom": [10.5, 10.5, 28.0], "elements": "O Si O Si O O O Si O O Si Si O O Si Si O Si O Si O O O O O O Si O O Si Si O Si O O O O O O O O O Si O Si Si Si Si O O O O O O O O Si Si O O O O Si Si O O Si O O O O Si O O Hf O Hf O O O O O O O Hf Hf O Hf O O O O O O O O O O O Hf O Hf O O O Hf Hf O Hf O Hf O O O O Hf O O O O O Hf Hf Hf O Hf O Hf O O O O O Hf Hf O Hf Hf Hf O Hf O Hf O Ce O Ce O Yb O Yb O O O O", "tags": "10011010111001110001011000111001110010000001100101111000100010110011111012112111111111122212211122222221211122212221212122211111222121122221112211111111111", "positions_angstrom": [[6.126, 1.484, 12.173], [8.084, 5.656, 6.681], [2.458, 1.23, 7.877], [1.202, 9.9, 14.401], [4.165, 6.457, 10.089], [4.621, 7.228, 5.586], [2.389, 3.083, 9.921], [8.967, 0.831, 7.265], [4.057, 7.843, 12.448], [6.543, 8.375, 10.91], [1.957, 2.086, 11.117], [7.81, 8.662, 6.882], [7.625, 8.585, 8.515], [8.182, 6.35, 10.663], [3.264, 6.799, 11.42], [6.805, 9.407, 9.666], [8.011, 5.58, 8.309], [2.859, 3.557, 5.848], [8.404, 7.239, 6.354], [7.398, 7.237, 11.738], [5.014, 1.647, 7.323], [4.387, 10.394, 13.84], [1.852, 3.384, 14.972], [6.356, 9.006, 6.25], [0.539, 3.223, 8.045], [4.599, 8.04, 8.049], [5.071, 2.457, 11.359], [9.603, 4.265, 10.167], [6.778, 6.344, 12.952], [5.016, 5.669, 6.0], [3.93, 6.607, 8.475], [8.656, 2.32, 11.602], [1.239, 7.396, 9.307], [3.006, 5.472, 12.298], [9.648, 1.973, 6.316], [4.716, 5.544, 7.578], [1.221, 0.777, 10.502], [10.43, 6.488, 9.033], [6.643, 5.344, 5.916], [5.637, 10.237, 8.839], [2.336, 6.854, 8.233], [2.965, 3.714, 7.459], [6.07, 1.26, 8.47], [5.1, 3.843, 12.137], [4.023, 8.82, 13.834], [10.417, 3.417, 6.526], [4.815, 8.59, 6.52], [9.348, 9.42, 12.391], [9.85, 0.458, 8.559], [9.729, 9.574, 10.826], [0.19, 9.601, 13.185], [2.792, 5.983, 14.81], [1.814, 7.271, 10.835], [3.967, 4.629, 5.253], [7.546, 1.38, 7.823], [0.984, 8.976, 9.125], [7.622, 1.067, 11.735], [3.644, 0.997, 6.735], [3.87, 9.921, 6.305], [9.304, 4.615, 6.296], [3.454, 1.865, 11.788], [1.226, 3.705, 5.544], [9.086, 5.674, 9.528], [9.718, 3.551, 11.628], [8.76, 9.914, 6.477], [3.258, 1.998, 5.488], [0.205, 10.242, 9.731], [7.513, 0.243, 10.323], [5.563, 2.233, 9.781], [9.633, 4.639, 12.798], [8.659, 7.952, 12.549], [2.073, 2.758, 8.411], [1.795, 0.873, 14.239], [3.253, 8.916, 20.925], [8.709, 6.19, 14.258], [8.774, 10.298, 18.263], [1.5, 7.802, 21.211], [1.543, 2.493, 19.001], [5.028, 4.961, 19.0], [10.195, 7.638, 17.253], [8.417, 7.516, 19.059], [8.579, 4.954, 18.586], [8.621, 4.66, 15.47], [3.29, 1.997, 16.885], [3.136, 0.906, 18.632], [3.404, 6.258, 18.679], [4.757, 3.637, 15.148], [10.251, 10.389, 22.314], [8.5, 3.987, 22.74], [4.999, 3.986, 22.747], [5.053, 7.531, 19.052], [8.502, 1.181, 22.689], [1.503, 9.241, 22.738], [6.703, 7.321, 17.134], [0.185, 6.465, 14.326], [3.333, 7.594, 17.169], [10.25, 8.917, 20.924], [8.499, 9.239, 22.74], [5.0, 6.429, 22.69], [3.252, 5.136, 22.316], [10.248, 1.139, 20.729], [3.253, 10.386, 22.316], [1.498, 6.43, 22.683], [0.586, 5.134, 17.25], [1.497, 1.182, 22.686], [10.276, 1.073, 18.596], [10.192, 6.282, 18.648], [8.41, 2.23, 19.05], [6.751, 10.387, 22.316], [3.253, 3.667, 20.925], [8.499, 2.551, 21.214], [1.547, 7.037, 19.154], [6.747, 3.668, 20.926], [3.252, 1.14, 20.734], [5.001, 9.238, 22.743], [1.529, 3.415, 16.954], [6.745, 6.39, 20.734], [3.143, 4.612, 17.474], [6.748, 8.918, 20.924], [1.435, 10.443, 18.492], [10.25, 6.389, 20.73], [8.499, 7.802, 21.214], [6.749, 5.136, 22.318], [6.749, 6.028, 18.661], [4.689, 10.207, 18.258], [8.378, 8.553, 17.104], [6.742, 2.2, 16.989], [5.145, 8.575, 17.052], [1.503, 3.988, 22.74], [3.252, 6.39, 20.732], [5.004, 1.18, 22.692], [2.406, 8.768, 14.186], [8.502, 6.428, 22.684], [4.937, 3.556, 17.402], [6.795, 0.847, 18.424], [10.252, 3.665, 20.924], [5.001, 7.8, 21.215], [1.502, 2.551, 21.212], [10.252, 5.136, 22.313], [10.162, 2.418, 17.037], [8.321, 3.579, 17.109], [5.014, 2.217, 19.015], [5.0, 2.55, 21.216], [6.749, 1.142, 20.732], [1.51, 7.271, 15.903], [4.88, 8.132, 15.019], [3.644, 1.87, 14.496], [6.756, 9.88, 16.943], [4.751, 5.313, 13.716], [0.614, 9.435, 15.792], [1.329, 4.868, 13.56], [8.254, 0.038, 12.809], [6.55, 4.692, 17.092], [8.414, 7.817, 15.265], [0.804, 2.958, 11.927]]}, "structure_after_r2SCAN": {"cell_angstrom": [10.5, 10.5, 28.0], "elements": "O Si O Si O O O Si O O Si Si O O Si Si O Si O Si O O O O O O Si O O Si Si O Si O O O O O O O O O Si O Si Si Si Si O O O O O O O O Si Si O O O O Si Si O O Si O O O O Si O O Hf O Hf O O O O O O O Hf Hf O Hf O O O O O O O O O O O Hf O Hf O O O Hf Hf O Hf O Hf O O O O Hf O O O O O Hf Hf Hf O Hf O Hf O O O O O Hf Hf O Hf Hf Hf O Hf O Hf O Ce O Ce O Yb O Yb O O O O", "tags": "10011010111001110001011000111001110010000001100101111000100010110011111012112111111111122212211122222221211122212221212122211111222121122221112211111111111", "positions_angstrom": [[6.152, 1.47, 12.194], [8.084, 5.656, 6.681], [2.458, 1.23, 7.877], [1.326, 9.67, 14.331], [4.172, 6.33, 10.05], [4.621, 7.228, 5.586], [2.418, 3.072, 9.916], [8.967, 0.831, 7.265], [4.139, 7.522, 12.403], [6.51, 8.267, 10.877], [2.014, 2.037, 11.089], [7.81, 8.662, 6.882], [7.625, 8.585, 8.515], [8.216, 6.278, 10.67], [3.247, 6.586, 11.368], [6.772, 9.356, 9.676], [8.011, 5.58, 8.309], [2.859, 3.557, 5.848], [8.404, 7.239, 6.354], [7.403, 7.162, 11.726], [5.014, 1.647, 7.323], [4.563, 10.075, 13.664], [2.021, 3.056, 14.828], [6.356, 9.006, 6.25], [0.539, 3.223, 8.045], [4.599, 8.04, 8.049], [5.128, 2.441, 11.329], [9.623, 4.202, 10.092], [6.853, 6.214, 12.934], [5.016, 5.669, 6.0], [3.93, 6.607, 8.475], [8.67, 2.245, 11.536], [1.24, 7.393, 9.305], [2.954, 5.238, 12.181], [9.648, 1.973, 6.316], [4.716, 5.544, 7.578], [1.297, 0.744, 10.444], [10.43, 6.488, 9.033], [6.643, 5.344, 5.916], [5.637, 10.237, 8.839], [2.336, 6.854, 8.233], [2.965, 3.714, 7.459], [6.07, 1.26, 8.47], [5.17, 3.839, 12.055], [4.133, 8.531, 13.74], [10.417, 3.417, 6.526], [4.815, 8.59, 6.52], [9.369, 9.363, 12.405], [9.85, 0.458, 8.559], [9.764, 9.636, 10.862], [0.211, 9.361, 13.219], [2.896, 5.671, 14.7], [1.843, 7.211, 10.817], [3.967, 4.629, 5.253], [7.546, 1.38, 7.823], [0.984, 8.976, 9.125], [7.644, 1.0, 11.764], [3.644, 0.997, 6.735], [3.87, 9.921, 6.305], [9.304, 4.615, 6.296], [3.521, 1.818, 11.743], [1.226, 3.705, 5.544], [9.103, 5.642, 9.514], [9.737, 3.46, 11.533], [8.76, 9.914, 6.477], [3.258, 1.998, 5.488], [0.215, 10.245, 9.724], [7.484, 0.152, 10.383], [5.618, 2.226, 9.77], [9.667, 4.547, 12.698], [8.647, 7.922, 12.483], [2.073, 2.758, 8.411], [1.966, 0.601, 14.031], [3.451, 8.378, 20.716], [8.819, 5.924, 14.166], [8.971, 9.851, 18.095], [1.699, 7.264, 21.001], [1.715, 2.002, 18.802], [5.235, 4.477, 18.795], [10.337, 7.206, 17.088], [8.595, 7.018, 18.883], [8.778, 4.48, 18.403], [8.805, 4.371, 15.35], [3.485, 1.556, 16.675], [3.31, 0.454, 18.433], [3.59, 5.754, 18.494], [4.893, 3.35, 15.019], [10.45, 9.85, 22.104], [8.698, 3.448, 22.53], [5.197, 3.448, 22.537], [5.257, 7.024, 18.873], [8.701, 0.642, 22.479], [1.701, 8.702, 22.528], [6.888, 6.849, 16.943], [0.289, 6.229, 14.282], [3.541, 7.084, 17.01], [10.448, 8.378, 20.715], [8.698, 8.7, 22.53], [5.198, 5.891, 22.48], [3.45, 4.598, 22.106], [10.446, 0.601, 20.519], [3.451, 9.847, 22.107], [1.696, 5.892, 22.473], [0.746, 4.667, 17.078], [1.695, 0.644, 22.476], [10.5, 0.587, 18.378], [10.372, 5.814, 18.451], [8.618, 1.758, 18.857], [6.949, 9.848, 22.106], [3.452, 3.128, 20.715], [8.697, 2.012, 21.004], [1.735, 6.546, 18.929], [6.945, 3.129, 20.716], [3.451, 0.601, 20.524], [5.2, 8.699, 22.533], [1.701, 2.978, 16.784], [6.944, 5.852, 20.524], [3.311, 4.104, 17.359], [6.946, 8.38, 20.714], [1.63, 9.974, 18.324], [10.449, 5.85, 20.52], [8.698, 7.263, 21.004], [6.948, 4.597, 22.108], [6.95, 5.548, 18.461], [4.716, 9.675, 18.033], [8.525, 8.133, 16.989], [6.973, 1.752, 16.798], [5.31, 8.098, 16.942], [1.702, 3.45, 22.53], [3.45, 5.851, 20.522], [5.202, 0.642, 22.482], [2.514, 8.52, 14.087], [8.7, 5.889, 22.474], [5.137, 3.104, 17.235], [7.04, 0.443, 18.262], [10.45, 3.126, 20.715], [5.199, 7.261, 21.005], [1.701, 2.012, 21.002], [10.45, 4.598, 22.103], [10.353, 1.964, 16.841], [8.536, 3.148, 16.908], [5.222, 1.707, 18.81], [5.198, 2.011, 21.007], [6.948, 0.603, 20.522], [1.65, 7.039, 15.821], [4.976, 7.783, 14.897], [3.827, 1.576, 14.35], [6.895, 9.425, 16.889], [4.789, 5.193, 13.669], [0.823, 9.274, 15.784], [1.395, 4.598, 13.527], [8.317, 0.02, 12.862], [6.759, 4.21, 16.925], [8.569, 7.586, 15.12], [0.812, 2.859, 11.878]]}, "run_times": ["melt and quench of 2 cells with the learned potential PET-MAD, 64 runs (155 atoms): 1,972 to 4,486 s each on 4 vCPUs (AMD EPYC, Intel Xeon).", "r²SCAN relaxation in VASP, 128 runs (155 atoms): 1,279 to 12,850 s each on 16 vCPUs (AMD EPYC, Intel Xeon).", "HSE06 single point in VASP, 4 runs (155 atoms): 1,274 to 2,523 s each on 16 vCPUs (AMD EPYC, Intel Xeon)."]}